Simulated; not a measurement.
{"material": "amorphous B₁O₁.₀₉N₀.₂₇ on monolayer MoS₂", "family": "amorphous insulators on monolayer channels", "design": {"channel": "MoS2", "host": "B", "guest": null, "share": 0.5, "nitrogen": 0.2}, "what": "one periodic stack of amorphous B₁O₁.₀₉N₀.₂₇ and monolayer MoS₂, with two interfaces", "formula": "Mo12B64H8N18O73S24", "method": "A stack is periodic, with one perfect trigonal prismatic sheet of 12 formula units between the two faces of a film of the insulator. The film was melted and quenched alone by the learned potential PET-MAD, with every mass set to 25 u, and four hydrogens on each face, which extra anions balance (two H₂O in an oxide). Restraints kept it within 21 Å, the anions apart, and each hydrogen on an anion near its face. That potential, with D3's dispersion, laid the sheet on the film and set the stack's height. Then r²SCAN+rVV10 relaxed its atoms for up to about eight steps at Γ, and r²SCAN at one other k-point lined up the sheet and the film's middle by the potentials at their atoms. The insulator's edges are medians over 6 cells of the glass alone, which PET-MAD quenched and r²SCAN relaxed. They are from PBE0 with 1/ε∞ of exact exchange, in one snapshot of PET-MAD's zero-point and 300 K vibrations. The sheet is cut from the 2H crystal, as r²SCAN+rVV10 relaxes that. Its edges are the free sheet's in HSE06, each moved as spin–orbit coupling moves r²SCAN's. The code is our DFT code, but for the crystal, the spin–orbit shifts and the glass's ε∞, which are VASP's.", "check_against_measurements": {"summary": "This method failed its check, against 20 barriers for holes by photoemission on MoS₂ and WS₂ of one or more layers. A change of insulator was 1.31 eV off (root mean square), where 0.5 was allowed and predicting no change gives 1.28. The values were 1.0 eV off, and the worst, one each of TiO₂ and ZnO, 2.5 eV. Three changes of channel on silica were 0.95 eV off, against 0.57. Six conduction edges by internal photoemission were from 0.4 eV too low to 1.4 eV too high. These figures are from before hydrogen was tethered to the anions in the melt. The channel's gap, which the barrier for electrons subtracts, is unchecked, as are the density, the permittivity and the bonds.", "properties": {}}, "caveats": ["The barriers rest on the dipoles of the film's faces, which the potential and the assumed amount of hydrogen set, and the standard errors leave that out. The potential feels no long-range field, and nothing keeps a film unpolarised. So a stack's barriers are for the film's middle, between faces whose own can differ by 2 eV. An insulator that is grown on a sheet may meet it quite differently, and its screening of the sheet's gap isn't included.", "A stack has a gap if r²SCAN gives it over 0.3 eV at its one k-point. The others are averaged in, and the mean is unsound if they are the majority.", "By our own rule, a cell is partly crystallised if its cations' strongest Bragg peak is over half a perfect crystal's. Glassy ones have 0.15 to 0.4 of it, and some lie between.", "The hybrid's gaps of these glasses can miss those of real films by about 2 eV either way. Silica's is 9.9 eV against a measured 8.9 (Afanas'ev and Stesmans, 2000).", "The quick quench leaves defects in some films, such as molecules of water, or silicon with under four anions."], "this_stack": {"electron_barrier_ev": 3.088, "hole_barrier_ev": 3.195, "r2scan_gap_at_one_k_point_ev": 1.909}, "mean_of_all_stacks": {"electron_barrier_ev": 3.092, "hole_barrier_ev": 3.188, "percent_with_a_gap": 93.75}, "partly_crystallised": false, "strongest_bragg_peak_of_the_cations": 0.108, "closest_pair_across_without_hydrogen": {"atoms": "S–B", "angstrom": 2.8}, "hydrogens_on_no_anion": 0, "quench_ps": 15.0, "structure_from_learned_potential": {"lattice_angstrom": [[11.0, 0.0, 0.0], [-5.5, 9.526, 0.0], [0.0, 0.0, 28.327]], "sites_fractional": [["Mo", 0.1584, 0.6642, 0.0549], ["S", 0.8251, 0.331, 0.0003], ["S", 0.8263, 0.3309, 0.1094], ["Mo", 0.3239, 0.9967, 0.0547], ["S", 0.9918, 0.6644, 0.0], ["S", 0.9925, 0.6653, 0.1099], ["Mo", 0.1576, 0.164, 0.0549], ["S", 0.825, 0.8309, 0.0001], ["S", 0.8258, 0.8321, 0.1098], ["Mo", 0.3245, 0.4973, 0.0551], ["S", 0.9916, 0.1642, 0.9999], ["S", 0.9915, 0.1644, 0.1097], ["Mo", 0.4911, 0.8303, 0.055], ["S", 0.1588, 0.4978, 0.0], ["S", 0.1581, 0.4977, 0.1098], ["Mo", 0.4902, 0.3298, 0.0553], ["S", 0.1578, 0.9976, 0.9999], ["S", 0.1581, 0.9979, 0.1097], ["Mo", 0.6581, 0.6651, 0.0553], ["S", 0.3243, 0.3308, 0.0003], ["S", 0.3238, 0.3306, 0.1101], ["Mo", 0.8252, 0.9979, 0.0548], ["S", 0.4912, 0.6637, 0.0002], ["S", 0.4909, 0.6643, 0.11], ["Mo", 0.6575, 0.1635, 0.055], ["S", 0.3249, 0.8303, 1.0], ["S", 0.3248, 0.8311, 0.1097], ["Mo", 0.826, 0.4982, 0.0553], ["S", 0.491, 0.1636, 0.0002], ["S", 0.4892, 0.1622, 0.1096], ["Mo", 0.9919, 0.8312, 0.0549], ["S", 0.6587, 0.498, 0.0014], ["S", 0.658, 0.4981, 0.1101], ["Mo", 0.9924, 0.3307, 0.0547], ["S", 0.6579, 0.9971, 0.0001], ["S", 0.6581, 0.9974, 0.1097], ["O", 0.9079, 0.5578, 0.4629], ["B", 0.861, 0.1204, 0.6171], ["O", 0.8216, 0.337, 0.3463], ["O", 0.615, 0.9228, 0.5634], ["B", 0.3413, 0.5067, 0.3899], ["B", 0.2048, 0.8476, 0.3375], ["N", 0.2289, 0.9464, 0.7363], ["B", 0.5067, 0.8088, 0.7539], ["O", 0.7788, 0.1514, 0.4301], ["B", 0.2901, 0.6899, 0.3749], ["O", 0.9364, 0.8537, 0.6633], ["B", 0.1915, 0.6586, 0.6407], ["O", 0.4469, 0.72, 0.4917], ["O", 0.6053, 0.6468, 0.3755], ["O", 0.2398, 0.0665, 0.4589], ["B", 0.8718, 0.5145, 0.8704], ["O", 0.6315, 0.1871, 0.7299], ["O", 0.434, 0.2054, 0.7553], ["O", 0.0266, 0.7582, 0.5543], ["O", 0.9031, 0.2204, 0.8721], ["O", 0.9436, 0.7867, 0.4792], ["N", 0.2395, 0.5648, 0.6584], ["B", 0.2972, 0.6645, 0.6977], ["B", 0.5614, 0.023, 0.3596], ["O", 0.886, 0.5344, 0.2962], ["B", 0.8177, 0.7932, 0.6918], ["O", 0.7886, 0.8849, 0.7181], ["O", 0.9801, 0.3645, 0.4091], ["N", 0.2962, 0.1849, 0.8688], ["B", 0.6472, 0.7199, 0.799], ["B", 0.4051, 0.4543, 0.4704], ["B", 0.8587, 0.028, 0.7241], ["O", 0.8994, 0.0906, 0.3439], ["O", 0.2462, 0.7329, 0.255], ["O", 0.1206, 0.658, 0.6033], ["O", 0.8417, 0.7276, 0.3564], ["B", 0.9974, 0.6128, 0.3247], ["B", 0.6396, 0.0915, 0.443], ["N", 0.3726, 0.6803, 0.7409], ["B", 0.9763, 0.0573, 0.5362], ["B", 0.8812, 0.2837, 0.4418], ["O", 0.7574, 0.4268, 0.8978], ["B", 0.3152, 0.0235, 0.4852], ["O", 0.8394, 0.0211, 0.529], ["B", 0.598, 0.8622, 0.3043], ["O", 0.4017, 0.4315, 0.3659], ["O", 0.5743, 0.1131, 0.5704], ["B", 0.5403, 0.6778, 0.5064], ["O", 0.2497, 0.2083, 0.3969], ["O", 0.5368, 0.9353, 0.7347], ["B", 0.9829, 0.7011, 0.4571], ["B", 0.3136, 0.4287, 0.8345], ["B", 0.2395, 0.8594, 0.7064], ["O", 0.3437, 0.5544, 0.8157], ["B", 0.5444, 0.5292, 0.3486], ["N", 0.4221, 0.2389, 0.3339], ["O", 0.1014, 0.7583, 0.4301], ["O", 0.5951, 0.4432, 0.6365], ["O", 0.0024, 0.9506, 0.3205], ["O", 0.4848, 0.2154, 0.6735], ["O", 0.9516, 0.2506, 0.5998], ["O", 0.612, 0.5916, 0.7782], ["O", 0.666, 0.5803, 0.8891], ["B", 0.9636, 0.6867, 0.8032], ["O", 0.0071, 0.5334, 0.5355], ["O", 0.671, 0.7737, 0.5218], ["B", 0.6652, 0.5003, 0.6777], ["O", 0.543, 0.0397, 0.4076], ["B", 0.7429, 0.7559, 0.373], ["B", 0.6026, 0.3151, 0.2386], ["B", 0.5497, 0.2564, 0.7201], ["N", 0.636, 0.4206, 0.7213], ["O", 0.7254, 0.0893, 0.6246], ["O", 0.6958, 0.825, 0.2909], ["O", 0.9815, 0.4922, 0.8661], ["B", 0.532, 0.3408, 0.2972], ["O", 0.7442, 0.7631, 0.8345], ["B", 0.3392, 0.7698, 0.2913], ["B", 0.6591, 0.5536, 0.7396], ["N", 0.0595, 0.7638, 0.3273], ["O", 0.0042, 0.3165, 0.7088], ["B", 0.2837, 0.1992, 0.443], ["O", 0.4148, 0.112, 0.5157], ["B", 0.9338, 0.4789, 0.4943], ["O", 0.4719, 0.7965, 0.2814], ["N", 0.6595, 0.3237, 0.2847], ["O", 0.8969, 0.3605, 0.7717], ["O", 0.2967, 0.8905, 0.4802], ["B", 0.9474, 0.411, 0.369], ["O", 0.3818, 0.4326, 0.8751], ["O", 0.0022, 0.102, 0.7116], ["B", 0.2859, 0.5787, 0.7769], ["B", 0.6465, 0.4506, 0.9005], ["N", 0.1976, 0.0741, 0.7902], ["B", 0.9951, 0.9873, 0.6451], ["B", 0.9666, 0.8195, 0.3344], ["N", 0.8735, 0.6302, 0.8441], ["O", 0.0785, 0.1973, 0.5432], ["B", 0.7767, 0.9845, 0.3613], ["B", 0.005, 0.0757, 0.3242], ["O", 0.1897, 0.4113, 0.5899], ["O", 0.5871, 0.4895, 0.3122], ["B", 0.3091, 0.0953, 0.7574], ["B", 0.0659, 0.2407, 0.6962], ["B", 0.0488, 0.6498, 0.5629], ["O", 0.2591, 0.9891, 0.3441], ["B", 0.6387, 0.0436, 0.5863], ["B", 0.2315, 0.1835, 0.8248], ["N", 0.6411, 0.9609, 0.3427], ["B", 0.2272, 0.2093, 0.6406], ["O", 0.3659, 0.3157, 0.4695], ["O", 0.506, 0.54, 0.5018], ["B", 0.8951, 0.2631, 0.7407], ["N", 0.7968, 0.1103, 0.7403], ["O", 0.6504, 0.309, 0.1948], ["O", 0.7771, 0.8845, 0.3905], ["B", 0.0155, 0.4922, 0.776], ["B", 0.6482, 0.0757, 0.7352], ["B", 0.0739, 0.2865, 0.576], ["O", 0.0181, 0.9605, 0.5392], ["O", 0.1379, 0.0671, 0.6385], ["B", 0.3925, 0.095, 0.336], ["O", 0.1442, 0.5043, 0.7722], ["B", 0.7093, 0.9056, 0.5379], ["N", 0.1833, 0.3015, 0.6644], ["O", 0.8999, 0.0227, 0.626], ["N", 0.3475, 0.5196, 0.4392], ["O", 0.8859, 0.3402, 0.4855], ["O", 0.5916, 0.8021, 0.7875], ["N", 0.2472, 0.762, 0.6805], ["B", 0.3612, 0.654, 0.4539], ["B", 0.3967, 0.32, 0.8869], ["O", 0.0102, 0.6143, 0.7774], ["O", 0.0427, 0.5446, 0.3548], ["N", 0.2926, 0.7815, 0.3386], ["B", 0.7645, 0.6625, 0.8562], ["O", 0.4793, 0.3147, 0.2481], ["B", 0.9902, 0.8322, 0.524], ["B", 0.2096, 0.4299, 0.6384], ["N", 0.2963, 0.7158, 0.4257], ["O", 0.23, 0.3035, 0.8114], ["B", 0.1244, 0.9331, 0.7741], ["O", 0.3131, 0.5822, 0.3597], ["O", 0.1136, 0.1937, 0.3049], ["N", 0.7324, 0.6443, 0.6978], ["O", 0.4952, 0.0622, 0.328], ["O", 0.3568, 0.2714, 0.62], ["O", 0.608, 0.0888, 0.4892], ["B", 0.2336, 0.7931, 0.4453], ["O", 0.0052, 0.8225, 0.7896], ["B", 0.35, 0.2809, 0.3639], ["B", 0.4808, 0.3067, 0.6428], ["O", 0.5158, 0.3389, 0.909], ["B", 0.7891, 0.3957, 0.3077], ["B", 0.531, 0.1018, 0.5246], ["H", 0.6602, 0.7468, 0.2695], ["H", 0.1793, 0.1743, 0.2889], ["H", 0.7392, 0.3124, 0.1954], ["H", 0.2864, 0.7325, 0.2249], ["H", 0.9614, 0.3999, 0.8777], ["H", 0.3117, 0.1039, 0.8758], ["H", 0.8547, 0.2044, 0.8424], ["H", 0.8348, 0.1542, 0.8938]]}, "structure_after_r2scan": {"lattice_angstrom": [[11.0, 0.0, 0.0], [-5.5, 9.526, 0.0], [0.0, 0.0, 28.327]], "sites_fractional": [["Mo", 0.1597, 0.6096, 0.0553], ["S", 0.8267, 0.2766, 0.0002], ["S", 0.8286, 0.2761, 0.1098], ["Mo", 0.3266, 0.9431, 0.0552], ["S", 0.9929, 0.6096, 0.0002], ["S", 0.9936, 0.61, 0.1107], ["Mo", 0.1595, 0.1094, 0.0556], ["S", 0.8265, 0.7762, 0.0003], ["S", 0.8269, 0.7772, 0.1106], ["Mo", 0.3268, 0.4436, 0.0556], ["S", 0.9938, 0.1095, 0.9999], ["S", 0.9931, 0.11, 0.1104], ["Mo", 0.4935, 0.7764, 0.0552], ["S", 0.1608, 0.4436, 0.9999], ["S", 0.1595, 0.4429, 0.1104], ["Mo", 0.493, 0.2759, 0.056], ["S", 0.1596, 0.9429, 0.0002], ["S", 0.16, 0.9429, 0.1106], ["Mo", 0.6598, 0.6104, 0.0556], ["S", 0.3261, 0.2762, 0.0012], ["S", 0.3261, 0.2764, 0.111], ["Mo", 0.8268, 0.9434, 0.0552], ["S", 0.4934, 0.6095, 0.0002], ["S", 0.4933, 0.6104, 0.1107], ["Mo", 0.6596, 0.1097, 0.0553], ["S", 0.3265, 0.7763, 0.0002], ["S", 0.3268, 0.7763, 0.1103], ["Mo", 0.8272, 0.4433, 0.0557], ["S", 0.4932, 0.1103, 0.0003], ["S", 0.4923, 0.1081, 0.1106], ["Mo", 0.9932, 0.7763, 0.0555], ["S", 0.6601, 0.4432, 0.0017], ["S", 0.6604, 0.4441, 0.1108], ["Mo", 0.9942, 0.2765, 0.0548], ["S", 0.6602, 0.9435, 1.0], ["S", 0.66, 0.9431, 0.1104], ["O", 0.9357, 0.5991, 0.4718], ["B", 0.8367, 0.1236, 0.6209], ["O", 0.8369, 0.3816, 0.3472], ["O", 0.6114, 0.9275, 0.5597], ["B", 0.3609, 0.5438, 0.3719], ["B", 0.2189, 0.8813, 0.3225], ["N", 0.2089, 0.9441, 0.7457], ["B", 0.4799, 0.7985, 0.7698], ["O", 0.8124, 0.1965, 0.4272], ["B", 0.3096, 0.7272, 0.3577], ["O", 0.896, 0.8472, 0.6707], ["B", 0.1853, 0.6609, 0.6525], ["O", 0.4672, 0.7561, 0.475], ["O", 0.615, 0.6828, 0.3548], ["O", 0.2701, 0.1028, 0.4395], ["B", 0.853, 0.4883, 0.8709], ["O", 0.5968, 0.1753, 0.7436], ["O", 0.4035, 0.204, 0.767], ["O", 0.0294, 0.7691, 0.564], ["O", 0.9022, 0.2023, 0.8827], ["O", 0.0146, 0.842, 0.485], ["N", 0.2224, 0.5607, 0.672], ["B", 0.2784, 0.6588, 0.7119], ["B", 0.5894, 0.0641, 0.3551], ["O", 0.9056, 0.5566, 0.2874], ["B", 0.7836, 0.7849, 0.7018], ["O", 0.7566, 0.8751, 0.7297], ["O", 0.0034, 0.4203, 0.4086], ["N", 0.2666, 0.1632, 0.8794], ["B", 0.6216, 0.7066, 0.8108], ["B", 0.4222, 0.489, 0.4533], ["B", 0.8269, 0.0189, 0.7346], ["O", 0.9292, 0.1274, 0.3383], ["O", 0.3057, 0.8544, 0.2389], ["O", 0.1207, 0.6677, 0.6141], ["O", 0.8508, 0.7549, 0.34], ["B", 0.0153, 0.6429, 0.3155], ["B", 0.672, 0.1282, 0.4393], ["N", 0.3477, 0.6698, 0.756], ["B", 0.9778, 0.0701, 0.544], ["B", 0.9086, 0.3296, 0.4408], ["O", 0.7398, 0.3964, 0.8978], ["B", 0.3429, 0.0607, 0.4678], ["O", 0.8448, 0.0391, 0.5324], ["B", 0.6312, 0.9217, 0.2931], ["O", 0.4153, 0.4658, 0.3468], ["O", 0.5467, 0.1016, 0.5626], ["B", 0.5541, 0.7089, 0.4922], ["O", 0.2619, 0.2468, 0.381], ["O", 0.5063, 0.925, 0.7514], ["B", 0.0201, 0.7383, 0.4608], ["B", 0.2908, 0.4131, 0.8473], ["B", 0.2297, 0.8612, 0.717], ["O", 0.3167, 0.5395, 0.83], ["B", 0.5585, 0.5613, 0.3296], ["N", 0.4393, 0.2708, 0.3213], ["O", 0.1131, 0.77, 0.4244], ["O", 0.5634, 0.4329, 0.6479], ["O", 0.0174, 0.9808, 0.308], ["O", 0.456, 0.2059, 0.6856], ["O", 0.9377, 0.2524, 0.606], ["O", 0.5779, 0.58, 0.7879], ["O", 0.6494, 0.5521, 0.8948], ["B", 0.9466, 0.6721, 0.8078], ["O", 0.0213, 0.5511, 0.5433], ["O", 0.6807, 0.8, 0.5116], ["B", 0.6358, 0.4915, 0.6889], ["O", 0.5771, 0.0786, 0.4036], ["B", 0.7548, 0.7862, 0.3567], ["B", 0.6261, 0.3113, 0.2334], ["B", 0.5202, 0.2495, 0.7324], ["N", 0.6096, 0.4123, 0.7325], ["O", 0.7013, 0.0996, 0.6205], ["O", 0.7328, 0.8924, 0.2772], ["O", 0.9649, 0.4689, 0.8659], ["B", 0.5549, 0.3657, 0.2854], ["O", 0.7253, 0.7434, 0.8438], ["B", 0.3768, 0.8427, 0.2766], ["B", 0.6294, 0.544, 0.75], ["N", 0.0727, 0.7931, 0.3155], ["O", 0.9651, 0.3037, 0.7138], ["B", 0.3039, 0.2346, 0.4257], ["O", 0.441, 0.1495, 0.4987], ["B", 0.9568, 0.5108, 0.5001], ["O", 0.5074, 0.8599, 0.2692], ["N", 0.6814, 0.341, 0.2802], ["O", 0.8721, 0.3547, 0.7789], ["O", 0.3232, 0.9275, 0.4644], ["B", 0.9673, 0.457, 0.367], ["O", 0.3654, 0.4135, 0.8859], ["O", 0.9702, 0.093, 0.7219], ["B", 0.2615, 0.5605, 0.7898], ["B", 0.6297, 0.4209, 0.9035], ["N", 0.1652, 0.0614, 0.8003], ["B", 0.9568, 0.9815, 0.6534], ["B", 0.9794, 0.8483, 0.3208], ["N", 0.8527, 0.6062, 0.8471], ["O", 0.079, 0.2078, 0.5533], ["B", 0.8022, 0.0212, 0.353], ["B", 0.0257, 0.1079, 0.3137], ["O", 0.1774, 0.4145, 0.6027], ["O", 0.6071, 0.5165, 0.2963], ["B", 0.2806, 0.0902, 0.7682], ["B", 0.0329, 0.2309, 0.7055], ["B", 0.0556, 0.6629, 0.5725], ["O", 0.2714, 0.0226, 0.3283], ["B", 0.621, 0.0442, 0.5815], ["B", 0.2012, 0.1673, 0.8363], ["N", 0.6709, 0.0086, 0.3347], ["B", 0.1957, 0.1994, 0.6515], ["O", 0.3834, 0.3502, 0.4529], ["O", 0.5185, 0.5713, 0.4865], ["B", 0.8625, 0.2543, 0.7484], ["N", 0.7653, 0.1015, 0.7503], ["O", 0.6666, 0.2655, 0.1949], ["O", 0.7937, 0.9108, 0.3788], ["B", 0.9981, 0.4796, 0.7844], ["B", 0.6163, 0.0655, 0.7492], ["B", 0.0657, 0.2924, 0.5859], ["O", 0.0112, 0.9683, 0.5508], ["O", 0.0999, 0.059, 0.6471], ["B", 0.4082, 0.1271, 0.3261], ["O", 0.1208, 0.4777, 0.7818], ["B", 0.713, 0.922, 0.5345], ["N", 0.1558, 0.2932, 0.6761], ["O", 0.8628, 0.0205, 0.6352], ["N", 0.37, 0.5567, 0.4213], ["O", 0.912, 0.3759, 0.486], ["O", 0.5669, 0.7924, 0.8031], ["N", 0.2417, 0.7636, 0.6924], ["B", 0.3849, 0.6918, 0.4362], ["B", 0.3766, 0.2969, 0.8952], ["O", 0.0064, 0.6096, 0.7832], ["O", 0.0649, 0.5823, 0.3474], ["N", 0.3092, 0.8188, 0.3222], ["B", 0.7456, 0.6383, 0.8619], ["O", 0.51, 0.3275, 0.2359], ["B", 0.0138, 0.8557, 0.5331], ["B", 0.19, 0.4258, 0.6516], ["N", 0.3203, 0.7542, 0.4084], ["O", 0.203, 0.2895, 0.824], ["B", 0.0991, 0.9226, 0.7827], ["O", 0.3332, 0.6206, 0.342], ["O", 0.1312, 0.2231, 0.2916], ["N", 0.7025, 0.6362, 0.7082], ["O", 0.5122, 0.0953, 0.326], ["O", 0.3257, 0.2565, 0.6316], ["O", 0.6365, 0.1157, 0.4858], ["B", 0.2541, 0.8236, 0.4318], ["O", 0.9807, 0.8071, 0.7957], ["B", 0.3631, 0.3154, 0.3476], ["B", 0.4505, 0.2962, 0.6547], ["O", 0.4992, 0.3097, 0.9126], ["B", 0.808, 0.4238, 0.3037], ["B", 0.5397, 0.119, 0.5154], ["H", 0.7023, 0.8274, 0.2512], ["H", 0.189, 0.1984, 0.273], ["H", 0.749, 0.259, 0.2011], ["H", 0.3559, 0.8735, 0.2095], ["H", 0.9443, 0.375, 0.8765], ["H", 0.2793, 0.0796, 0.885], ["H", 0.8518, 0.1469, 0.8556], ["H", 0.8381, 0.1608, 0.9089]]}, "definitions": "The barrier for holes is the channel's valence edge less the insulator's, and that for electrons is the insulator's conduction edge less the channel's. By our own rule, the glass's valence edge passes over one filled level for every 20 anions, which in oxides usually puts it 0.2 to 0.7 eV under the highest, and with nitrogen can put it further. Its conduction edge passes over up to as many empty levels that are spread over fewer than ten atoms.", "run_times": ["r²SCAN and HSE06 on the channel in our DFT code, 2 runs (3 to 12 atoms): 8 to 30 s each on 16 vCPUs (AMD EPYC, Intel Xeon).", "melt, quench and vibrations of the glass with PET-MAD, 6 runs (137 atoms): 1,628 to 3,449 s each on 4 vCPUs (AMD EPYC, Intel Xeon).", "r²SCAN relaxation of the glass in our DFT code, 6 runs (137 atoms): 357 to 791 s each on 16 vCPUs (AMD EPYC, Intel Xeon).", "levels of the glass in our DFT code, once with HSE06 and twice with dielectric-dependent PBE0, 6 runs (137 atoms): 206 to 301 s each on 16 vCPUs (AMD EPYC).", "melt and quench of the film with PET-MAD, 16 runs (163 atoms): 1,850 to 3,178 s each on 4 vCPUs (AMD EPYC).", "relaxation of the sheet on the film with PET-MAD and D3, 16 runs (199 atoms): 278 to 2,195 s each on 4 vCPUs (AMD EPYC, Intel Xeon).", "r²SCAN+rVV10 relaxation of the stack in our DFT code, 16 runs (199 atoms): 59 to 230 s each on 16 vCPUs (AMD EPYC, Intel Xeon)."]}